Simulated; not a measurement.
{"property": "how strain changes a hop's barrier", "host": "θ-Al2O3", "formula": "Al2O3", "defect": "an interstitial Ni", "symbol": "Ni_i", "method": "Plane-wave PAW DFT, in a supercell of 190 sites with one k-point away from Γ, Gaussian smearing of 0.01 eV and no symmetry, at 0 K and without vibrations, dispersion or spin–orbit coupling. The starts are the lowest form and the highest saddle of the lowest path for long-range travel that a search with elastic bands had found in r²SCAN, without strain and with an older build. r²SCAN relaxed the atoms to 0.005 eV/Å without strain, and to 0.01 at each strain of the series. The saddle, to twice those forces, came from a minimum-mode search that tested its curvature and order once but not its ends, and was mostly followed by relaxations across that mode and our own Newton steps along it. HSE06 and PBEsol each moved the atoms again, without strain. Each method has its own lattice and elastic constants, and its cutoff's middle is 570 eV in r²SCAN, 510 eV in HSE06 and 510 eV in PBEsol. Each relaxed cell was searched for lower electronic states, with an open shell's net spin held. A strained one starts from the unstrained structure and magnetic order, so another form may come lower under strain. Dipoles come from the stress less the perfect supercell's, averaged over the defect's own symmetry. Charged formation energies have Kumagai and Oba's correction, with r²SCAN's static permittivity and its slope in the strain. Their dipoles take the band edge's own slope, in place of the program's estimated offset. A barrier is a plain difference of energies.", "known_error": "This kind missed its check against measurements. The main methods missed five measured migration volumes, all small, by 93% of their mean size on average. Only one was in a host with a gap, germanium, where r²SCAN has the right sign but over twice the size. No saddle's anisotropy was checked. A migration volume can depend on the supercell's size, mostly in oxides and Ge. In r²SCAN a larger supercell changed 13 of 77 migration volumes by over 10% and 0.5 Å³, with a median of 19% among those. Ten of them were among the 32 in oxides, and two among the five in Ge.", "definitions": "Strain and stress are positive in tension. The conventional cell's a lies along x and its b in the plane of x and y, and tensors are listed as xx, yy, zz, yz, xz and xy. The elastic dipole is minus the formation energy's slope in the strain, with the atoms' chemical potentials fixed. The relaxation volume is that energy's slope in the pressure, where 1 Å³ is 6.24 meV/GPa. It's the crystal's change of volume at a fixed number of sites. An atom's listed neighbours are only its nearest, and may leave out bonds that are over about a tenth longer. A charged defect's values depend on where its electrons go, and have the Fermi level tied to the valence band's top unless they name the conduction band. Where a strain splits either edge, dipoles and slopes take its mean. The barrier is the saddle's energy over the lowest form's, which needn't lie beside it, and leaves out the defect's formation. The migration dipole is the saddle's less the mean over the lowest form's orientations, and a positive migration volume means that pressure raises the barrier. Under biaxial strain the crystal is a film on the named plane with a free face, and under uniaxial stress a bar along the named direction with free sides, both by linear elasticity.", "notes": ["Another saddle on the path lay within 0.15 eV of this one, and could become the highest under strain.", "Another form lay within 0.15 eV of the lowest, and could fall below it under strain.", "This charge needn't be the stable one at a given Fermi level.", "Without strain, one such path runs only along one line, or any equivalent one, and the search found none as low that spreads further.", "All the methods share a supercell and k-point that needn't have the host's symmetry. Where an unpaired electron has nearly equal orbitals to choose from, that can pick one or turn the dipole.", "At a biaxial strain of -2% in r²SCAN, the lowest form may have changed its form, as an atom moved 0.50 Å and its energy is 38 meV lower than the stresses account for.", "At a biaxial strain of -1% in r²SCAN, the lowest form may have changed its form, as an atom moved 0.22 Å and its energy is 16 meV higher than the stresses account for."], "host_crystal": {"space_group": "C2/m", "a_b_c_Å": {"r²SCAN": [11.809, 2.91, 5.621], "HSE06": [11.802, 2.908, 5.615], "PBEsol": [11.814, 2.919, 5.635]}, "β_in_r²SCAN_degrees": 104.1, "volume_per_atom_Å3": {"r²SCAN": 9.37, "HSE06": 9.35, "PBEsol": 9.42}, "bulk_modulus_GPa": {"r²SCAN": 203, "HSE06": 203, "PBEsol": 190}, "elastic_constants_in_r²SCAN_GPa": {"C11": 298, "C12": 123, "C13": 147, "C15": -30, "C22": 428, "C23": 71, "C25": 16, "C33": 444, "C35": 17, "C44": 83, "C46": 23, "C55": 113, "C66": 133}, "band_gap_eV": {"r²SCAN": 5.57, "HSE06": 6.6, "PBEsol": 4.55}, "gap_under_pressure_meV_per_GPa": {"r²SCAN": 44.9, "HSE06": 45.4, "PBEsol": 44.9}}, "lowest_form": {"charge": 2, "net_spin_μB": 2, "structure_in_r²SCAN": {"point_group_within_0.04_Å": "m", "in_words": "One Ni lies between the sites, with 2 O at 1.82 to 1.84 Å, 2 O at 2.02 Å and 2 Al at 2.38 to 2.52 Å. One Al lies between the sites, with 4 O at 1.76 to 1.85 Å, 1 Al at 2.40 Å and 1 Ni at 2.52 Å. A site of Al, which in the perfect crystal has 4 neighbours at a mean 1.76 Å, is empty, with 3 O at 1.73 to 1.88 Å and 1 O at 2.10 Å from its middle. The host's other largest moves are Al by 0.35 Å, Al by 0.33 Å and O by 0.31 Å. The largest moments, in μB, are 1.61 on Ni.", "nearest_atoms_Å": ["Al 1.22 0.00 -0.42", "Ni -1.26 -0.01 0.04", "O 1.02 -1.41 0.62", "O 1.03 1.42 0.62", "O -0.22 0.01 -1.48", "O -1.46 -0.01 1.84", "O 3.05 0.00 -0.16", "O -2.73 -1.38 -0.13", "O -2.73 1.37 -0.14", "Al -3.31 -0.01 1.25", "Al 3.06 0.00 -1.96"]}, "Bader_charges_and_volumes_in_r²SCAN": "Ni +1.18 e and 9.5 Å³; Al +2.58 e and 3.0 Å³; the perfect host's Al +2.59 e and 3.3 Å³; the perfect host's O -1.73 e and 13.4 Å³", "elastic_dipole_eV": {"r²SCAN": [20.2, 1.9, 24.6, 0.0, -6.3, 0.0], "HSE06": [20.3, 1.6, 24.7, 0.0, -6.2, 0.0], "PBEsol": [17.3, 1.7, 23.4, 0.0, -5.3, 0.0]}, "relaxation_volume_Å3": {"r²SCAN": 12.2, "HSE06": 12.3, "PBEsol": 11.6}, "relaxation_volume_with_the_Fermi_level_at_the_conduction_band_Å3": {"r²SCAN": 26.6, "HSE06": 26.8, "PBEsol": 26.0}}, "saddle": {"charge": 2, "net_spin_μB": 2, "structure_in_r²SCAN": {"point_group_within_0.04_Å": "1", "in_words": "One Ni lies between the sites, with 5 O at 1.92 to 2.09 Å, 1 Al at 2.43 Å and 1 Al at 2.58 Å. One Al lies between the sites, with 4 O at 1.71 to 1.89 Å. A site of Al, which in the perfect crystal has 4 neighbours at a mean 1.76 Å, is empty, with 4 O at 1.66 to 1.93 Å from its middle. The host's other largest moves are Al by 0.74 Å and O by 0.33 Å. The largest moments, in μB, are 1.62 on Ni.", "nearest_atoms_Å": ["Al 1.05 0.54 -0.41", "Ni -1.03 -0.90 0.12", "O 0.95 -0.96 0.57", "O 1.02 1.90 0.62", "O -0.37 0.32 -1.43", "O 2.93 0.37 -0.25", "O -2.90 -1.08 -0.27", "O -1.45 0.33 1.59", "O -1.31 -2.45 1.48", "Al 0.68 -2.62 0.05", "O 2.74 -2.56 -0.21"]}, "Bader_charges_and_volumes_in_r²SCAN": "Ni +1.23 e and 8.4 Å³; Al +2.58 e and 3.1 Å³", "elastic_dipole_eV": {"r²SCAN": [21.0, 11.3, 16.7, 1.4, -0.6, -0.9], "HSE06": [21.1, 11.0, 16.4, 1.4, -0.3, -1.0], "PBEsol": [18.6, 10.0, 16.4, 1.2, 0.1, -0.7]}, "relaxation_volume_Å3": {"r²SCAN": 13.3, "HSE06": 13.2, "PBEsol": 13.0}, "relaxation_volume_with_the_Fermi_level_at_the_conduction_band_Å3": {"r²SCAN": 27.6, "HSE06": 27.8, "PBEsol": 27.4}}, "hop": {"largest_moves_between_its_ends": "Al by (0.8, 0.0, -0.6) Å", "barrier_eV": {"r²SCAN": 0.59, "HSE06": 0.54, "PBEsol": 0.58}, "migration_dipole_eV": {"r²SCAN": [0.8, 9.4, -7.9, 1.4, 5.8, -0.9], "HSE06": [0.8, 9.4, -8.2, 1.4, 5.8, -1.0], "PBEsol": [1.4, 8.3, -7.0, 1.2, 5.4, -0.7]}, "migration_volume_Å3": {"r²SCAN": 1.0, "HSE06": 1.0, "PBEsol": 1.4}, "slopes_of_the_barrier": {"meV_per_%_of_biaxial_strain": {"(0 0 1)": {"r²SCAN": -153, "HSE06": -156, "PBEsol": -149}}, "meV_per_%_of_strain_under_uniaxial_stress": {"[1 0 0]": {"r²SCAN": -29, "HSE06": -30, "PBEsol": -37}}}, "classical_rates_with_an_assumed_prefactor_of_1e13_per_s": {"at_400_°C": {"log10_of_hops_per_s": {"r²SCAN": 8.6, "HSE06": 9.0, "PBEsol": 8.6}, "factor_at_1_GPa_of_pressure": {"r²SCAN": 0.89, "HSE06": 0.9, "PBEsol": 0.86}, "range_of_the_methods_in_decades": 0.4}}}, "agreement_of_the_methods": "Each of the defect's volumes and slopes has 3 methods. Of the 7 that aren't close to zero, they agree on every sign, and their range is a median 5% of the largest size.", "series_in_r²SCAN": {"hydrostatic_pressure": {"volume_change_%": [-1.5, 0.0, 1.5], "pressure_GPa": [3.14, 0.0, -2.97], "lowest_form": {"mean_distance_from_Ni_to_its_4_nearest_O_Å": [1.923, 1.923, 1.926]}, "saddle": {"mean_distance_from_Ni_to_its_5_nearest_O_Å": [2.007, 2.015, 2.023]}, "barrier_eV": [0.616, 0.591, 0.575]}, "biaxial_strain_on_(0 0 1)": {"strain_%": [-2.0, -1.0, 0.0, 1.0, 2.0], "stress_GPa": [-8.51, -4.3, 0.0, 4.27, 8.45], "volume_change_per_unit_strain": 1.5, "lowest_form": {"mean_distance_from_Ni_to_its_4_nearest_O_Å": [1.989, 1.948, 1.923, 1.917, 1.918]}, "saddle": {"mean_distance_from_Ni_to_its_5_nearest_O_Å": [2.0, 2.007, 2.015, 2.024, 2.034]}, "barrier_eV": [1.116, 0.785, 0.591, 0.465, 0.39]}, "uniaxial_stress_along_[1 0 0]": {"strain_%": [-1.0, 0.0, 1.0], "stress_GPa": [-2.09, 0.0, 2.14], "volume_change_per_unit_strain": 0.45, "lowest_form": {"mean_distance_from_Ni_to_its_4_nearest_O_Å": [1.931, 1.923, 1.919]}, "saddle": {"mean_distance_from_Ni_to_its_5_nearest_O_Å": [2.011, 2.015, 2.019]}, "barrier_eV": [0.632, 0.591, 0.569]}}, "run_times": ["r²SCAN relaxation and search for lower states of the perfect supercell, in the DFT code (190 atoms): 121 s on 8 vCPUs (AMD EPYC).", "r²SCAN relaxation and search for lower states, in the DFT code, 2 runs (191 atoms): 304 to 412 s each on 8 vCPUs (AMD EPYC 9755).", "r²SCAN relaxations and searches for lower states under strain of the perfect supercell, in the DFT code, 3 runs (190 atoms): 175 to 450 s each on 8 vCPUs (AMD EPYC).", "r²SCAN relaxations and searches for lower states under strain, in the DFT code (191 atoms): 2,551 s on 8 vCPUs (AMD EPYC 9755).", "r²SCAN saddle search and search for lower states, in the DFT code (191 atoms): 1,760 s on 8 vCPUs (Intel Xeon 6975P-C).", "r²SCAN saddle searches and searches for lower states under strain, in the DFT code (191 atoms): 2,228 s on 8 vCPUs (AMD EPYC 9755).", "HSE06 relaxation and search for lower states of the perfect supercell, in the DFT code (190 atoms): 25 s on one H200.", "HSE06 relaxation and search for lower states, in the DFT code (191 atoms): 29 s on one H100.", "HSE06 saddle search and search for lower states, in the DFT code (191 atoms): 45 s on one H100.", "PBEsol relaxation and search for lower states of the perfect supercell, in the DFT code (190 atoms): 55 s on 8 vCPUs (AMD EPYC).", "PBEsol relaxation and search for lower states, in the DFT code (191 atoms): 132 s on 8 vCPUs (AMD EPYC 9755).", "PBEsol saddle search and search for lower states, in the DFT code (191 atoms): 206 s on 8 vCPUs (AMD EPYC 9755)."]}